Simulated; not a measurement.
{"fragment": "CH3N(C)CH2", "formula": "C3H5N", "face": "Co(0001)", "about": "Part of a network of reactions for the thermal atomic layer deposition of Co on itself. The slab was cut from the crystal at rev-vdW-DF2's lattice (a = 2.478, c = 4.003 Å), and is 6.0 Å thick, with its lowest 50% of atoms held. It's a magnet in rev-vdW-DF2, with up to 1.7 μB on an atom, and the learned potentials that proposed its structures take no spin. In rev-vdW-DF2's tests of this slab with Cl, CO and an adatom, a finer k-mesh than the energies' moved an energy of adsorption by up to 0.02 eV (1.2%), a wider cell (where the site was the same) by 0.01 eV (0.7%), and more held layers by 0.02 eV (0.9%), where the percentages are of those energies' mean size. r²SCAN+rVV10 makes the clean slab a stronger magnet than rev-vdW-DF2 does (1.80 μB an atom against 1.67), and can stand apart on it: counted from CH₄ and H₂, it puts a C atom 0.67 eV higher, against at most 0.13 on the pure metals without spin.", "method": "Plane-wave PAW DFT. rev-vdW-DF2 made the structures and vibrations, from starts that learned potentials proposed, and r²SCAN+rVV10, optB88-vdW and RPBE are single points on those structures. optB88-vdW is close kin to rev-vdW-DF2, so their agreement shows little, and RPBE has no dispersion, so it binds large fragments too weakly. A star marks what is adsorbed. Each fragment is alone in its cell on a clean face, where a film that grows is crowded and rough. Energies are electronic, with no zero-point energy unless they say so. The slab is Co64, with its lowest 32 atoms held, in a cell of 0.85 nm² by 22.5 Å, with a dipole correction. Its k-mesh is 2×2 shifted for structures and 3×3 shifted for energies, which are extrapolated from a Gaussian smearing of 0.2 eV. Each energy had a search for lower electronic states. rev-vdW-DF2's also tested for a magnet, and the other methods have spin only where it found one. Free molecules and solids were relaxed in rev-vdW-DF2 too, in cells and meshes of their own, and each method has one cutoff for them and the slab. Atoms count as bonded within 1.22 times the sum of their covalent radii plus 0.1 Å, and hollows of different stacking aren't told apart. Wavenumbers are with the slab held still, so by the reduced mass the stretch of a bond to one of its atoms is too low, by up to about half where that atom is much the lighter.", "search": "The learned potential PET-MAD relaxed 112 starts, which were made by docking it at random sites. It then tried 64 changes to the lowest. Another learned potential relaxed 144 more starts. DFT relaxed 5 of the proposed structures.", "known_errors": ["Against 9 binding energies of H, O and small molecules on Ru, Rh and Ir, derived from measurements, the mean absolute error was 0.33 eV (29% of the mean size) in rev-vdW-DF2, 0.49 (43%) in r²SCAN+rVV10, 0.33 (29%) in optB88-vdW and 0.29 (25%) in RPBE. In rev-vdW-DF2, all of them were too strong. RPBE's error is mostly that of NH₃ and two alkanes, which it binds too weakly or not at all. In rev-vdW-DF2, 7 differences between them of over 0.2 eV (0.61 on average) were 25% off, and 100% had the right sign. So rev-vdW-DF2 missed our pass mark (0.2 eV and 25%, with differences under 50% off and 85% right in sign). Trends between faces are barely tested. No measured case had a halogen, a precursor or a large ligand, or was on Mo or a compound.", "A random 75 early fragments were searched again, about three times as hard and from another seed. In rev-vdW-DF2 that found a state over 0.1 eV lower (3% of a mean formation energy) in 6 of them, by at most 0.8 eV. The larger ones among them had had about 50 to 65 starts on PET-MAD, where later ones have 112."], "formation_energy_eV": {"reaction": "3 CH4(g) + NH3(g) → CH3N(C)CH2* + 5 H2(g)", "rev-vdW-DF2": 3.37, "r²SCAN+rVV10": 4.19, "optB88-vdW": 3.4, "RPBE": 5.06, "range": "1.69 eV, 42% of their mean size (0.82 eV without RPBE)", "signs": "agree"}, "in_rev-vdW-DF2": {"bonded": "C to 3 Co; N to 1 Co; C to 1 Co", "bonds_to_the_slab_Å": {"C1–Co(s)": [1.84, 1.85, 1.93], "N2–Co(s)": [2.11], "C3–Co(s)": [2.01]}, "own_bonds_Å": {"C1–N2": 1.38, "N2–C3": 1.48, "C3–H4": 1.1, "C3–H5": 1.1, "N2–C6": 1.47, "C6–H7": 1.1, "C6–H8": 1.1, "C6–H9": 1.1}, "bader_charge_e": -0.58, "bader_charges_e": {"C1": -0.08, "N2": -1.07, "C3": 0.1, "H4": 0.03, "H5": 0.02, "C6": 0.32, "H7": 0.03, "H8": 0.04, "H9": 0.03}, "work_function_eV": {"clean": 5.21, "with_it": 4.23}, "d_band_centre_of_the_bonded_atoms_when_clean_eV": -1.39, "moment_of_the_cell_μB": {"clean": 106.89, "with_it": 104.35}, "largest_move_of_a_slab_atom_Å": 0.14, "wavenumbers_cm-1": "97 122 173 202 290 296 339 471 520 570 626 816 977 1042 1081 1117 1159 1287 1381 1410 1424 1443 2919 2932 2994 3007 3039", "poses_and_their_eV_above_it_on_the_structures_mesh": [["C to 3 Co; N to 1 Co; C to 1 Co", 0.0], ["C to 3 Co; N to 1 Co; C to 1 Co", 0.02], ["C to 3 Co; N to 1 Co; C to 2 Co", 0.08], ["C to 3 Co; N to 1 Co; C to 1 Co", 0.12], ["C to 3 Co; N to 1 Co; C to 2 Co", 0.17]], "structure_Å": "C1 0.00 0.00 1.18; N2 -0.31 1.04 2.02; C3 -1.74 1.44 2.04; H4 -2.34 0.69 2.57; H5 -1.81 2.41 2.54; C6 0.55 1.42 3.14; H7 0.19 0.94 4.07; H8 1.58 1.10 2.92; H9 0.52 2.52 3.26; Co(s) 1.34 -0.69 0.10; Co(s) 0.08 1.54 0.01; Co(s) -1.22 -0.73 0.00; Co(s) -2.40 1.48 0.14"}, "run_times": ["a search for a fragment's poses with the learned potential PET-MAD (73 atoms): 350 s on 16 vCPUs (Intel Xeon).", "relaxations with a learned potential, and not DFT (73 atoms): 24 s on one shared H100.", "rev-vdW-DF2 relaxation of a slab, 6 runs (64 to 73 atoms): 82 to 642 s each on 16 vCPUs (AMD EPYC, Intel Xeon).", "rev-vdW-DF2 single point on a slab, with a search for lower electronic states, 4 runs (64 to 73 atoms): 138 to 296 s each on 16 vCPUs (AMD EPYC, Intel Xeon).", "r²SCAN+rVV10 single point on a slab, with a search for lower electronic states, 2 runs (64 to 73 atoms): 241 to 434 s each on 16 vCPUs (AMD EPYC).", "optB88-vdW single point on a slab, with a search for lower electronic states, 2 runs (64 to 73 atoms): 241 to 277 s each on 16 vCPUs (Intel Xeon).", "RPBE single point on a slab, with a search for lower electronic states, 2 runs (64 to 73 atoms): 124 to 127 s each on 16 vCPUs (AMD EPYC).", "rev-vdW-DF2 force constants of an adsorbate by finite differences in the DFT code, 2 runs (73 atoms): 816 to 1,182 s each on 16 vCPUs (AMD EPYC, Intel Xeon)."]}